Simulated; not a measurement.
{"formula": "BeTe", "space_group": "F-43m", "property": "the electronic and static permittivities, Born charges and optical vibrations at Γ", "method": {"name": "the dielectric response, starting from the crystal as relaxed in PBE+D3", "program": "our DFT code", "run_in": "PBE+D3", "as_run": ["Our DFT code calculated the response to a field and the vibrations at Γ by perturbation theory in PBE+D3, for the relaxed crystal. The k-mesh may be coarse for the vibrations. It wasn't refined further, since a small error in their forces would change the static permittivity by under 4%."], "by_quantity": ["birefringence: PBE+D3, of the electrons alone, at long wavelengths; in size", "refractive index: PBE+D3, of the electrons alone, at long wavelengths"], "in_general": "Perturbation theory gives the electronic permittivity and, except in most magnets, the Born charges. Where it can't take the ground state's functional, another stands in. Harmonic vibrations give the ions' part. Against measurements, r²SCAN's electronic permittivity was typically 5% off (HSE06's 2%), at worst 31% high or 66% low, and the top frequency 3%. Across 120 crystals, r²SCAN's static permittivity was typically 4% off below 20, and 21% above. Our DFT code gives the electrons' response and force constants. A repeat uses VASP. Our own scripts take slopes where runs give only forces or Berry phases, impose symmetry and sum rules, find the modes, and apply Gonze and Lee's formulas."}, "caution": "Some of these results are doubtful; see the notes after them.", "values": {"electronic_permittivity": 7.5, "static_permittivity": 8.4, "refractive_index": 2.738, "birefringence": 0, "lowest_optical_vibration_at_Γ_in_cm⁻¹": 481, "highest_vibration_at_Γ_without_the_longitudinal_shift_in_cm⁻¹": 481, "highest_vibration_at_Γ_with_the_longitudinal_shift_in_cm⁻¹": 511}, "structure": {"cell": {"a": 5.582}, "sites": [["Be", "4a", 0, 0, 0], ["Te", "4c", 0.25, 0.25, 0.25]], "relaxed_in": "PBE+D3", "starting_structure": "a calculated one from the Materials Project"}, "notes_on_the_results": {"notes": ["Our DFT code calculated the response to a field and the vibrations at Γ by perturbation theory in PBE+D3, for the relaxed crystal. The k-mesh may be coarse for the vibrations. It wasn't refined further, since a small error in their forces would change the static permittivity by under 4%.", "Electronic permittivity ε∞, with the ions held: 7.50. Well below the gap and above the vibrations, the mean gives a refractive index of 2.738.", "Born charges in e, as means over directions: Be +1.27, Te −1.27.", "Static permittivity, with the ions free and the cell held: 8.43. The ions' part comes from the vibration at 481 cm⁻¹, whose kinetic energy is 93% Be.", "Optical vibrations at Γ, without the longitudinal shift, in cm⁻¹: 481* (×3). Those marked * are infrared-active. With the field that a long polar wave brings, the highest frequency in any direction is 511 cm⁻¹."]}, "run_times": {"this_calculation": ["Our DFT code, PBE+D3 DFPT Γ-point phonons, permittivity and Born charges with their ground state (2 atoms, 6×6×6 k-mesh, 6×6×6 k-mesh for the field's response in a reduced basis): 16 s on 4 vCPUs (Intel Xeon)."]}}